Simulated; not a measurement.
{"subject": "A step of wet etching: the Si–Si bond of Si(OH)₃–SiH(SiH₃)₂, attacked in water by HF₂⁻, with 3 further water molecules", "context": "The cluster is a free molecule that stands for one site of silicon, with no lattice to hold it. The etchant is met in buffered and dilute HF. Clusters and etchants are crossed systematically, so this needn't be a workable etch, and one step's rate isn't a film's etch rate.", "cluster_smiles": "O[Si:1](O)(O)[SiH:2]([SiH3])[SiH3]", "etchant_smiles": "[F-:3].F", "numbered_atoms": "1 is the centre, 2 leaves it, and 3 or an atom like it attacks. Protons on N, O, S and halogens are free to move, so the names are of the starting forms.", "total_charge": -1, "method": {"search": "A learned potential (OrbMol-v2), with a correction for the solvent that we fitted to DFT, searched at random for the complexes, intermediates and saddles, with protons passing directly or by way of the other molecules. It kept only paths on which the named etchant breaks the named bond, though a water may bind the centre too, and which leave the cluster's other bonds whole. So an attack by another of the molecules, on another bond or on a capping group may be faster. Most of that search ran on a quicker network that we taught to copy the potential, which then refined the lowest. All structures are closed shells, so no path by way of radicals, or of the solid's own electrons and holes, was searched.", "structures_and_vibrations": "B3LYP-D4 in PySCF, in a C-PCM continuum of water with SMD's radii (but at least 2 Å for metals), then converged the lowest candidates, followed each saddle downhill to both its ends by relaxations in short steps, and gave the vibrations, by differences of its forces. Its basis is def2-SVP on H to F, and def2-TZVP on heavier atoms without the main groups' f functions, with diffuse functions on N, chalcogens and halogens. Every structure, vibration and energy here is from DFT or beyond. ", "energies": "Final energies are single points by PySCF, in the def2-TZVPD basis with density fitting, in SMD's continuum of water at 25 °C, with SMD18's radii for Br and I and at least 2 Å for each metal. Elements past Kr have def2's scalar-relativistic core potentials, and there is no other relativity, no spin–orbit coupling and no counterpoise correction. The second continuum is C-PCM, with 1.2 times the van der Waals radii (1.32 Å for H, and at least 2.4 Å for metals) and no surface tensions. The values in a vacuum are on the same structures. There most ions with two or more negative charges don't bind their last electrons, which only the basis holds in. CCSD(T) is a composite estimate of its basis limit in a vacuum, with ωB97M-V's solvation energy added: Hartree–Fock in quadruple zeta, MP2's correlation extrapolated from triple and quadruple zeta (both by PySCF), and Psi4's DLPNO-CCSD(T) less its local MP2 in triple zeta, with its normal cut-offs, but for a tight one on pairs and looser ones on triples. The bases are jun-cc-pV(n+d)Z for H, B to F and Al to Cl, cc-pwCVnZ for the d block, and aug-cc-pwCVnZ less its highest diffuse shell for the heavier p block, with core potentials from Cu on. The d block's outer cores and the heavier p block's d shells are correlated, and other cores are frozen. On 14 small reactions of ours, the local approximation was 0.014 eV (0.6% of their mean size) from canonical CCSD(T) on average, and at most 0.04 eV (3%), and bound every complex a little too weakly.", "charges_and_bond_orders": "Charges, Wiberg's bond orders (both in intrinsic atomic orbitals) and frontier levels are ωB97M-V's in SMD. Atoms are numbered by their lines in that point's own structure, and angles are in degrees.", "free_energies": "A free energy adds to each method's energy the zero-point and thermal terms of a rigid rotor and harmonic oscillator, with Grimme's free-rotor entropy for soft modes, at 1 mol/L. Each state is the lowest arrangement that was found for it, with no symmetry number or entropy of conformers, so values are for one bond. Changes of conformer and of hydrogen bonds, the moves of protons away from an intermediate's centre or within the reactants' and products' complexes, and a metal's uptake of water are all taken to be fast.", "barriers_and_rates": "The barrier is the largest rise in free energy along the path, from the separate reactants, their complex, or any intermediate that is reached before that rise's top. B3LYP-D4, with estimated thermal terms, judges which minima off the path are so reached. But where such a minimum seemed deep enough to raise the barrier, and its way in lay within about 30 kJ/mol of that top, ωB97M-V at 25 °C settles it for all methods. Every method's barrier is along the path that is lowest by ωB97M-V, which needn't be its own lowest. Rates are Eyring's, with no tunnelling or recrossing. The continuum is that of pure water at 25 °C at every temperature, which is a rough stand-in for a hot or concentrated bath, and its own entropy is counted in the energy. Bringing molecules together costs a gas's entropy here, so a barrier from the separate reactants probably grows too fast with temperature, by roughly 15 kJ/mol in 100 K, and these rates give no reliable activation energy."}, "known_errors": "These calculations missed their check against measurements, in every method. On 31 measured rates of molecules in water, ωB97M-V's barriers are 13 kJ/mol (17%) off on average, which is over a hundredfold in rate. It orders 49 of 53 clearly different pairs of molecules' rates rightly, but its differences are about as far off as the measured ones are large. Against 19 etch rates of Si, Ge and their compounds, each taken as one site's barrier, it's 27 kJ/mol (30%) off, and orders only 16 of 21 clear pairs rightly, so it doesn't predict selectivities. Its 22 activation energies are 30 kJ/mol (51%) too low on average. No molecule tested an oxidation, fluoride's attack on Si, or any bond of Si or Ge but Si–O, and nothing tested HfO₂, ZrO₂, a low-k film or any III–V compound but AlN. For Si–Si and Si–H bonds, ωB97M-V's barriers are 4 kJ/mol (5%) off on average against five etch rates of silicon, in baths with no oxidant. In our own tests, three new searches in place of the one, with an earlier and less thorough way of following them up, moved 102 barriers by 4 kJ/mol (6%) on average, 13 of them by over 10, and by at most 26. Converging and vibrating the structures again in a triple-zeta basis on every atom moved 21 smaller cases' barriers by 1.2 kJ/mol (1.4%) on average, and by at most 4. The forces leave out the grid's response. Adding it, on a finer grid, moved 34 structures' free energies by 0.3 kJ/mol on average (0.4% of a typical barrier), and by at most 3.", "separate_reactants": {"about": "The zero of every level is the cluster alone at 1 mol/L, and the etchant together with its waters at 1 mol/L, each in the continuum. The etchant's waters are arranged as in a further search, for forms with fewer hydrogen bonds, whose softer vibrations lower the free energy. ", "cluster": {"centre": "Si2", "centre's_charge": 1.58, "centre's_neighbours": [{"atoms": "Si2–Si5", "group": "SiH(Si)(Si), which leaves", "length_ang": 2.336, "bond_order": 0.88, "charge": -0.1}, {"atoms": "Si2–O1", "group": "OH", "length_ang": 1.648, "bond_order": 0.77, "charge": -0.91, "hydrogen_bonds_accepted": 0, "angle_from_the_leaving_atom": 106}, {"atoms": "Si2–O3", "group": "OH", "length_ang": 1.649, "bond_order": 0.74, "charge": -0.91, "hydrogen_bonds_accepted": 0, "angle_from_the_leaving_atom": 112}, {"atoms": "Si2–O4", "group": "OH", "length_ang": 1.648, "bond_order": 0.74, "charge": -0.91, "hydrogen_bonds_accepted": 0, "angle_from_the_leaving_atom": 114}], "highest_filled_eV": -9.696, "lowest_empty_eV": 0.729, "imaginary_modes_counted_as_real_per_cm": ["27i"]}, "etchant_with_its_waters": {"molecules": "HF₂⁻ + 3 H₂O", "highest_filled_eV": -11.33, "imaginary_modes_counted_as_real_per_cm": ["52i"]}}, "mechanism": "associative: the centre takes a new group, and the bond breaks afterwards", "lowest_path_found": [{"point": "the reactants' complex", "molecules": "Si₄H₁₀O₃ + HF₂⁻ + 3 H₂O", "free_energy_at_25_C_kJ_per_mol": {"ωB97M-V": 17.7, "PBE0-D3(BJ)": 12.1, "r²SCAN-D4": 5.6, "LC-ωPBE-D3(BJ)": 22.7, "ωB97M-V in C-PCM": 9.7}, "energy_without_thermal_terms_by_ωB97M-V_kJ_per_mol": -59.7, "centre": "Si2", "centre's_charge": 1.55, "centre's_neighbours": [{"atoms": "Si2–Si5", "group": "SiH(Si)(Si), which leaves", "length_ang": 2.335, "bond_order": 0.9, "charge": -0.07}, {"atoms": "Si2–O1", "group": "OH", "length_ang": 1.655, "bond_order": 0.73, "charge": -0.91, "hydrogen_bonds_accepted": 1, "angle_from_the_leaving_atom": 113}, {"atoms": "Si2–O3", "group": "OH", "length_ang": 1.639, "bond_order": 0.79, "charge": -0.93, "hydrogen_bonds_accepted": 0, "angle_from_the_leaving_atom": 109}, {"atoms": "Si2–O4", "group": "OH", "length_ang": 1.644, "bond_order": 0.77, "charge": -0.94, "hydrogen_bonds_accepted": 0, "angle_from_the_leaving_atom": 105}]}, {"point": "saddle 1", "what": "Between the two ends of its descents, Si2–F8 forms.", "unstable_mode_per_cm": "132i", "that_mode_mostly_changes": ["Si2–F8"], "free_energy_at_25_C_kJ_per_mol": {"ωB97M-V": 55.8, "PBE0-D3(BJ)": 57.0, "r²SCAN-D4": 50.5, "LC-ωPBE-D3(BJ)": 60.6, "ωB97M-V in C-PCM": 52.9}, "energy_without_thermal_terms_by_ωB97M-V_kJ_per_mol": -25.1, "centre": "Si2", "centre's_charge": 1.56, "centre's_neighbours": [{"atoms": "Si2–Si5", "group": "SiH(Si)(Si), which leaves", "length_ang": 2.33, "bond_order": 0.88, "charge": -0.06}, {"atoms": "Si2–O1", "group": "OH", "length_ang": 1.661, "bond_order": 0.73, "charge": -0.92, "hydrogen_bonds_accepted": 0, "angle_from_the_leaving_atom": 118}, {"atoms": "Si2–O3", "group": "OH", "length_ang": 1.674, "bond_order": 0.7, "charge": -0.93, "hydrogen_bonds_accepted": 0, "angle_from_the_leaving_atom": 100}, {"atoms": "Si2–O4", "group": "OH", "length_ang": 1.673, "bond_order": 0.69, "charge": -0.88, "hydrogen_bonds_accepted": 1, "angle_from_the_leaving_atom": 118}, {"atoms": "Si2–F8", "group": "F", "length_ang": 2.353, "bond_order": 0.16, "charge": -0.72, "hydrogen_bonds_accepted": 1, "angle_from_the_leaving_atom": 80}]}, {"point": "intermediate 1", "what": "an adduct", "molecules": "Si₄H₁₀O₃F⁻ + HF + 3 H₂O", "free_energy_at_25_C_kJ_per_mol": {"ωB97M-V": 33.8, "PBE0-D3(BJ)": 34.7, "r²SCAN-D4": 25.7, "LC-ωPBE-D3(BJ)": 40.1, "ωB97M-V in C-PCM": 30.3}, "energy_without_thermal_terms_by_ωB97M-V_kJ_per_mol": -49.4, "centre": "Si2", "centre's_charge": 1.59, "centre's_neighbours": [{"atoms": "Si2–Si5", "group": "SiH(Si)(Si), which leaves", "length_ang": 2.361, "bond_order": 0.84, "charge": -0.1}, {"atoms": "Si2–O1", "group": "OH", "length_ang": 1.686, "bond_order": 0.69, "charge": -0.88, "hydrogen_bonds_accepted": 1, "angle_from_the_leaving_atom": 120}, {"atoms": "Si2–O3", "group": "OH", "length_ang": 1.798, "bond_order": 0.5, "charge": -0.82, "hydrogen_bonds_accepted": 1, "angle_from_the_leaving_atom": 94}, {"atoms": "Si2–O4", "group": "OH", "length_ang": 1.697, "bond_order": 0.67, "charge": -0.88, "hydrogen_bonds_accepted": 1, "angle_from_the_leaving_atom": 121}, {"atoms": "Si2–F8", "group": "F", "length_ang": 1.765, "bond_order": 0.45, "charge": -0.66, "hydrogen_bonds_accepted": 0, "angle_from_the_leaving_atom": 88}], "imaginary_modes_counted_as_real_per_cm": ["3i"]}, {"point": "saddle 2", "what": "Between the two ends of its descents, Si2–Si5 breaks.", "unstable_mode_per_cm": "106i", "that_mode_mostly_changes": ["Si2–Si5"], "free_energy_at_25_C_kJ_per_mol": {"ωB97M-V": 53.7, "PBE0-D3(BJ)": 55.1, "r²SCAN-D4": 46.5, "LC-ωPBE-D3(BJ)": 77.9, "ωB97M-V in C-PCM": 47.3}, "energy_without_thermal_terms_by_ωB97M-V_kJ_per_mol": -29.1, "centre": "Si2", "centre's_charge": 1.86, "centre's_neighbours": [{"atoms": "Si2–Si5", "group": "SiH(Si)(Si), which leaves", "length_ang": 2.989, "bond_order": 0.32, "charge": -0.39}, {"atoms": "Si2–O1", "group": "OH", "length_ang": 1.651, "bond_order": 0.75, "charge": -0.9, "hydrogen_bonds_accepted": 0, "angle_from_the_leaving_atom": 86}, {"atoms": "Si2–O3", "group": "OH", "length_ang": 1.648, "bond_order": 0.72, "charge": -0.9, "hydrogen_bonds_accepted": 1, "angle_from_the_leaving_atom": 80}, {"atoms": "Si2–O4", "group": "OH", "length_ang": 1.664, "bond_order": 0.7, "charge": -0.88, "hydrogen_bonds_accepted": 1, "angle_from_the_leaving_atom": 85}, {"atoms": "Si2–F8", "group": "F", "length_ang": 1.652, "bond_order": 0.55, "charge": -0.62, "hydrogen_bonds_accepted": 0, "angle_from_the_leaving_atom": 179}]}, {"point": "intermediate 2", "what": "an intermediate with the bond broken and a new group on the centre", "molecules": "SiH₃O₃F + Si₃H₇⁻ + HF + 3 H₂O", "free_energy_at_25_C_kJ_per_mol": {"ωB97M-V": 15.2, "PBE0-D3(BJ)": 13.4, "r²SCAN-D4": 0.4, "LC-ωPBE-D3(BJ)": 41.3, "ωB97M-V in C-PCM": 12.9}, "energy_without_thermal_terms_by_ωB97M-V_kJ_per_mol": -66.0, "centre": "Si2", "centre's_charge": 1.99, "centre's_neighbours": [{"atoms": "Si2–Si5", "group": "SiH(Si)(Si), which leaves", "length_ang": 4.367, "bond_order": 0, "charge": -0.45}, {"atoms": "Si2–O1", "group": "OH", "length_ang": 1.625, "bond_order": 0.77, "charge": -0.92, "hydrogen_bonds_accepted": 0, "angle_from_the_leaving_atom": 44}, {"atoms": "Si2–O3", "group": "OH", "length_ang": 1.615, "bond_order": 0.8, "charge": -0.94, "hydrogen_bonds_accepted": 0, "angle_from_the_leaving_atom": 88}, {"atoms": "Si2–O4", "group": "OH", "length_ang": 1.63, "bond_order": 0.75, "charge": -0.92, "hydrogen_bonds_accepted": 1, "angle_from_the_leaving_atom": 93}, {"atoms": "Si2–F8", "group": "F", "length_ang": 1.609, "bond_order": 0.62, "charge": -0.59, "hydrogen_bonds_accepted": 0, "angle_from_the_leaving_atom": 146}]}, {"point": "saddle 3", "what": "Between the two ends of its descents, H25 moves from O10 to Si5.", "unstable_mode_per_cm": "676i", "that_mode_mostly_changes": ["Si5–H25", "O10–H25"], "free_energy_at_25_C_kJ_per_mol": {"ωB97M-V": 30.6, "PBE0-D3(BJ)": 25.8, "r²SCAN-D4": 8.3, "LC-ωPBE-D3(BJ)": 51.3, "ωB97M-V in C-PCM": 27.3}, "energy_without_thermal_terms_by_ωB97M-V_kJ_per_mol": -47.3, "centre": "Si2", "centre's_charge": 1.99, "centre's_neighbours": [{"atoms": "Si2–Si5", "group": "SiH(Si)(Si), which leaves", "length_ang": 4.554, "bond_order": 0, "charge": -0.3}, {"atoms": "Si2–O1", "group": "OH", "length_ang": 1.628, "bond_order": 0.76, "charge": -0.91, "hydrogen_bonds_accepted": 0, "angle_from_the_leaving_atom": 65}, {"atoms": "Si2–O3", "group": "OH", "length_ang": 1.609, "bond_order": 0.81, "charge": -0.94, "hydrogen_bonds_accepted": 0, "angle_from_the_leaving_atom": 72}, {"atoms": "Si2–O4", "group": "OH", "length_ang": 1.624, "bond_order": 0.76, "charge": -0.92, "hydrogen_bonds_accepted": 1, "angle_from_the_leaving_atom": 84}, {"atoms": "Si2–F8", "group": "F", "length_ang": 1.615, "bond_order": 0.61, "charge": -0.59, "hydrogen_bonds_accepted": 0, "angle_from_the_leaving_atom": 167}], "other_changing_bonds": [{"atoms": "Si5–H25", "length_ang": 1.936, "bond_order": 0.43}, {"atoms": "O10–H25", "length_ang": 1.159, "bond_order": 0.48}]}, {"point": "the products' complex", "molecules": "SiH₃O₃F + Si₃H₈ + F⁻ + 3 H₂O", "free_energy_at_25_C_kJ_per_mol": {"ωB97M-V": -92.0, "PBE0-D3(BJ)": -73.4, "r²SCAN-D4": -95.5, "LC-ωPBE-D3(BJ)": -73.3, "ωB97M-V in C-PCM": -97.8}, "energy_without_thermal_terms_by_ωB97M-V_kJ_per_mol": -170.5, "centre": "Si2", "centre's_charge": 1.97, "centre's_neighbours": [{"atoms": "Si2–Si5", "group": "SiH₂(Si)(Si), which leaves", "length_ang": 4.046, "bond_order": 0, "charge": 0.19}, {"atoms": "Si2–O1", "group": "OH", "length_ang": 1.617, "bond_order": 0.8, "charge": -0.96, "hydrogen_bonds_accepted": 0}, {"atoms": "Si2–O3", "group": "OH", "length_ang": 1.623, "bond_order": 0.78, "charge": -0.94, "hydrogen_bonds_accepted": 0}, {"atoms": "Si2–O4", "group": "OH", "length_ang": 1.624, "bond_order": 0.78, "charge": -0.95, "hydrogen_bonds_accepted": 0}, {"atoms": "Si2–F8", "group": "F", "length_ang": 1.618, "bond_order": 0.6, "charge": -0.59, "hydrogen_bonds_accepted": 0}]}], "barrier": {"at_25_C_kJ_per_mol": {"ωB97M-V": 55.8, "PBE0-D3(BJ)": 57.0, "r²SCAN-D4": 50.5, "LC-ωPBE-D3(BJ)": 77.9, "ωB97M-V in C-PCM": 52.9}, "range_over_the_methods_kJ_per_mol": 27.4, "that_range_as_percent_of_ωB97M-V's_barrier": 49, "by_ωB97M-V_it_runs": "from the separate reactants to saddle 1", "its_parts_by_ωB97M-V_kJ_per_mol": {"energy_in_a_vacuum": -90.3, "the_continuum": 65.2, "zero_point_energy": 15.5, "thermal_enthalpy": -7.4, "minus_T_times_entropy": 72.8}, "the_same_rise_by_the_structures'_B3LYP-D4_kJ_per_mol": 60.6}, "rates": [{"celsius": 25, "barrier_by_ωB97M-V_kJ_per_mol": 55.8, "log10_of_the_rate_per_second_with_1_mol_per_L_of_etchant": {"ωB97M-V": 3.0, "PBE0-D3(BJ)": 2.8, "r²SCAN-D4": 4.0, "LC-ωPBE-D3(BJ)": -0.9, "ωB97M-V in C-PCM": 3.5}, "log10_of_the_dilute_rate_constant_from_the_separate_reactants_by_ωB97M-V_L_per_mol_s": 3.0}, {"celsius": 80, "barrier_by_ωB97M-V_kJ_per_mol": 68.6, "log10_of_the_rate_per_second_with_1_mol_per_L_of_etchant": {"ωB97M-V": 2.7, "PBE0-D3(BJ)": 2.5, "r²SCAN-D4": 3.5, "LC-ωPBE-D3(BJ)": -0.6, "ωB97M-V in C-PCM": 3.2}}], "net_reaction": {"about": "That bond's reaction with the neutral reagent, between separate molecules in the continuum with no explicit water, each at 1 mol/L but for water, which is pure. Against eight measured equilibria, ωB97M-V's net reactions are 28 kJ/mol (109%) too favourable for the four in which HF replaces a borate's OH, and 6 (47%) off on average for the rest. Against the NBS tables (Wagman et al., J. Phys. Chem. Ref. Data 11, Suppl. 2, 1982), ωB97M-V in SMD hydrates a lone HF 14 kJ/mol (43%) too weakly, and a water 4 kJ/mol (16%) too strongly, which by itself makes the side with HF too high.", "smiles": "F + O[Si](O)(O)[SiH]([SiH3])[SiH3] >> O[Si](O)(O)F + [SiH3][SiH2][SiH3]", "free_energy_at_25_C_kJ_per_mol": {"ωB97M-V": -154.5, "PBE0-D3(BJ)": -133.4, "r²SCAN-D4": -151.4, "LC-ωPBE-D3(BJ)": -138.5, "CCSD(T)": -152.5, "ωB97M-V in C-PCM": -156.1}, "energy_without_thermal_terms_by_ωB97M-V_kJ_per_mol": -140.6}, "other_saddles_or_held_points": {"about": "These are the structures' own B3LYP-D4 energies, with no thermal terms, above the reactants' complex. None is on the paths above.", "list": [{"between": ["the reactants' complex", "an adduct"], "is_a_saddle": true, "energy_kJ_per_mol": 57.9, "changing_bonds_ang": ["Si–F 2.35", "O–H 1.37", "F–H 1.03"]}, {"between": ["intermediate 2", "an adduct"], "is_a_saddle": true, "energy_kJ_per_mol": 82.6, "changing_bonds_ang": ["Si–Si 3.01", "O–H 1.35", "F–H 1.04"]}]}, "starts_in_the_search": 8568, "series": ["Si(OH)₃ bound to a larger piece of Si or SiGe, in which what changes is the group that leaves", "Si(OH)₃–SiH(SiH₃)₂ with each etchant"], "structures_ang": {"the separate cluster": ["O -1.381 2.218 0.882", "Si -0.405 0.954 1.290", "O -1.230 -0.240 2.071", "O 0.688 1.365 2.454", "Si 0.553 0.209 -0.707", "Si 1.963 -1.601 -0.222", "Si -1.166 -0.459 -2.157", "H -1.867 2.693 1.576", "H -1.973 -0.663 1.614", "H 1.328 2.066 2.258", "H 1.340 1.311 -1.327", "H 3.032 -1.197 0.729", "H 2.603 -2.125 -1.457", "H 1.169 -2.695 0.398", "H -2.000 -1.490 -1.484", "H -2.035 0.695 -2.509", "H -0.618 -1.040 -3.411"], "the reactants' complex": ["O 0.782 -1.108 -0.481", "Si -0.136 0.259 -0.647", "O 0.632 1.225 -1.726", "O -0.352 0.966 0.822", "Si -2.288 -0.197 -1.427", "Si -3.499 1.798 -1.645", "Si -3.328 -1.583 0.153", "F 2.884 -0.586 2.579", "F 1.715 1.379 2.437", "O 0.922 -2.302 1.911", "O 3.536 -0.695 -0.071", "O 3.202 1.804 -1.112", "H 0.724 -1.599 0.385", "H 1.582 1.471 -1.553", "H 0.423 1.131 1.415", "H -2.232 -0.897 -2.742", "H -3.556 2.488 -0.329", "H -4.892 1.547 -2.101", "H -2.848 2.711 -2.623", "H -2.517 -2.806 0.398", "H -4.683 -2.004 -0.291", "H -3.465 -0.852 1.441", "H 2.284 0.452 2.521", "H 0.158 -2.135 2.483", "H 1.638 -1.718 2.258", "H 2.628 -0.932 -0.359", "H 3.447 -0.661 0.907", "H 3.455 0.928 -0.720", "H 3.784 1.918 -1.879"], "saddle 1": ["O -1.596 -2.203 1.529", "Si -1.057 -0.694 1.091", "O -2.390 0.256 1.439", "O 0.074 -0.048 2.141", "Si -0.807 -0.255 -1.183", "Si -1.824 1.791 -1.714", "Si -1.910 -1.962 -2.350", "F 0.793 -2.061 0.599", "F 3.980 -0.749 2.524", "O 0.831 2.537 1.470", "O 2.589 1.704 -0.464", "O 3.013 -0.885 0.329", "H -0.888 -2.852 1.375", "H -2.760 0.190 2.333", "H 0.912 -0.540 2.114", "H 0.609 -0.197 -1.630", "H -3.298 1.711 -1.528", "H -1.567 2.188 -3.127", "H -1.314 2.884 -0.841", "H -1.293 -3.288 -2.074", "H -3.334 -2.020 -1.923", "H -1.884 -1.742 -3.822", "H 3.557 -0.802 1.584", "H 0.517 1.654 1.774", "H 0.053 2.950 1.064", "H 1.936 2.055 0.193", "H 2.112 1.697 -1.308", "H 2.119 -1.355 0.393", "H 2.829 0.036 0.012"], "intermediate 1": ["O 0.731 -1.546 2.198", "Si -0.262 -0.939 0.978", "O 0.804 0.507 0.897", "O -1.575 0.046 1.407", "Si 0.105 -1.543 -1.275", "Si -1.577 -0.670 -2.661", "Si 2.181 -0.864 -2.127", "F -1.306 -2.354 1.124", "F 1.177 1.941 2.729", "O -2.319 2.256 -0.020", "O 2.056 -0.175 4.234", "O 0.239 2.420 -0.945", "H 0.424 -2.403 2.528", "H 0.620 1.140 0.156", "H -2.381 -0.466 1.573", "H 0.036 -3.026 -1.439", "H -2.925 -0.880 -2.066", "H -1.571 -1.315 -4.003", "H -1.397 0.792 -2.868", "H 2.257 0.617 -2.251", "H 2.436 -1.438 -3.478", "H 3.295 -1.301 -1.241", "H 0.990 1.252 1.879", "H -2.099 1.446 0.504", "H -2.973 1.963 -0.673", "H 1.833 0.711 3.881", "H 1.637 -0.759 3.564", "H -0.729 2.445 -0.737", "H 0.293 2.141 -1.871"], "saddle 2": ["O 2.908 0.021 1.164", "Si 1.738 0.389 0.058", "O 0.615 -0.746 -0.349", "O 1.348 1.980 -0.232", "Si -0.108 0.614 2.397", "Si -0.182 -1.475 3.472", "Si -2.366 0.754 1.762", "F 2.730 0.248 -1.256", "F -1.033 -1.424 -3.751", "O -0.200 2.522 -2.489", "O 1.084 -2.488 -2.348", "O -1.418 0.158 -2.002", "H 2.608 0.039 2.084", "H -0.810 -0.148 -1.286", "H 0.800 2.368 0.468", "H -0.102 1.540 3.598", "H 1.107 -1.808 4.155", "H -1.236 -1.676 4.516", "H -0.398 -2.572 2.480", "H -3.371 0.735 2.872", "H -2.745 -0.381 0.868", "H -2.675 1.994 0.983", "H 0.878 -1.389 -1.067", "H 0.442 2.410 -1.751", "H 0.339 2.521 -3.294", "H 1.921 -2.331 -2.812", "H 0.388 -2.188 -2.972", "H -1.044 1.044 -2.264", "H -1.219 -0.711 -3.005"], "intermediate 2": ["O 2.663 -0.636 0.123", "Si 2.036 -1.308 -1.217", "O 0.788 -2.309 -0.994", "O 1.711 -0.131 -2.297", "Si 0.538 1.032 2.153", "Si 0.295 -1.103 3.117", "Si -1.729 1.632 2.350", "F 3.228 -2.235 -1.772", "F -1.651 1.197 -1.761", "O 0.463 2.012 -1.074", "O -0.472 -0.319 -3.779", "O -1.629 -1.302 -0.600", "H 2.079 -0.021 0.642", "H -0.126 -1.929 -0.836", "H 0.950 -0.254 -2.938", "H 1.091 1.780 3.350", "H 1.599 -1.816 3.294", "H -0.371 -1.190 4.456", "H -0.516 -1.989 2.225", "H -2.330 1.600 3.723", "H -2.021 3.008 1.839", "H -2.589 0.723 1.530", "H -0.701 1.600 -1.424", "H 1.071 1.389 -1.542", "H 0.583 1.785 -0.106", "H -0.438 0.135 -4.635", "H -1.034 0.246 -3.209", "H -1.692 -0.395 -0.967", "H -1.796 -1.200 0.350"], "saddle 3": ["O 2.914 -1.178 -0.212", "Si 1.815 -1.515 -1.365", "O 0.441 -2.137 -0.804", "O 1.654 -0.168 -2.258", "Si 0.315 1.127 2.028", "Si 0.575 -1.091 2.770", "Si -1.882 1.446 2.808", "F 2.472 -2.660 -2.296", "F -1.615 1.405 -1.930", "O 0.557 1.965 -0.941", "O -0.418 0.067 -3.836", "O -1.834 -0.852 -0.634", "H 2.732 -1.445 0.704", "H -0.407 -1.603 -0.712", "H 0.919 -0.120 -2.949", "H 1.105 1.859 3.090", "H 1.865 -1.726 2.341", "H 0.555 -1.265 4.255", "H -0.495 -1.986 2.242", "H -2.156 1.094 4.237", "H -2.359 2.855 2.648", "H -2.834 0.611 2.009", "H -0.391 1.784 -1.343", "H 1.128 1.284 -1.381", "H 0.502 1.640 0.171", "H -0.282 0.624 -4.617", "H -0.949 0.619 -3.200", "H -1.802 0.030 -1.094", "H -2.128 -0.663 0.270"], "the products' complex": ["O -0.475 -0.481 1.663", "Si 0.621 0.518 1.019", "O 0.096 1.266 -0.321", "O 1.244 1.587 2.071", "Si 0.950 -2.205 -1.954", "Si 2.767 -3.157 -0.802", "Si 1.614 -0.278 -3.118", "F 1.903 -0.391 0.635", "F -2.887 -0.070 1.086", "O -0.650 3.049 3.263", "O -2.875 2.412 1.853", "O -2.212 0.423 -1.364", "H -1.459 -0.348 1.450", "H -0.721 0.931 -0.787", "H 0.581 2.161 2.549", "H 0.415 -3.190 -2.938", "H 2.371 -3.583 0.566", "H 3.265 -4.356 -1.530", "H 3.894 -2.196 -0.692", "H 0.445 0.519 -3.573", "H 2.492 0.582 -2.287", "H 2.386 -0.690 -4.322", "H -2.577 0.174 -0.469", "H -1.493 2.808 2.793", "H -0.782 2.765 4.180", "H -3.711 2.599 2.305", "H -2.927 1.454 1.578", "H -2.128 -0.411 -1.849", "H -0.149 -1.893 -1.005"]}, "run_times": ["search by a learned potential (OrbMol-v2) plus a model of solvation (29 atoms): 902 s on 32 vCPUs (Intel Xeon).", "convergence of saddles, with the descents to their ends, by B3LYP-D4 in C-PCM water, in PySCF, 5 runs (29 atoms): 778 to 1,393 s each on 16 vCPUs (AMD EPYC, Intel Xeon).", "relaxation of the lowest candidates by B3LYP-D4 in C-PCM water, in PySCF, 4 runs (29 atoms): 412 to 646 s each on 16 vCPUs (AMD EPYC, Intel Xeon).", "vibrations by B3LYP-D4 in C-PCM water, in PySCF, 7 runs (29 atoms): 699 to 1,441 s each on 32 vCPUs (AMD EPYC, Intel Xeon).", "def2-TZVPD single points in PySCF, in four functionals in SMD water, and in ωB97M-V also in C-PCM and a vacuum, 9 runs (29 atoms): 498 to 839 s each on 8 vCPUs (AMD EPYC, Intel Xeon).", "search by a learned potential (OrbMol-v2) plus a model of solvation, 3 runs (11 to 17 atoms): 46 to 333 s each on 16 vCPUs (AMD EPYC).", "relaxation of the lowest candidates by B3LYP-D4 in C-PCM water, in PySCF (17 atoms): 206 s on 8 vCPUs (AMD EPYC).", "vibrations by B3LYP-D4 in C-PCM water, in PySCF (17 atoms): 234 s on 16 vCPUs (AMD EPYC).", "relaxation of the lowest candidates by B3LYP-D4 in C-PCM water, in PySCF, 4 runs (2 to 12 atoms): 12 to 105 s each on 4 vCPUs (AMD EPYC).", "vibrations by B3LYP-D4 in C-PCM water, in PySCF, 4 runs (2 to 12 atoms): 7 to 189 s each on 4 vCPUs (AMD EPYC).", "search by a learned potential (OrbMol-v2) plus a model of solvation, 2 runs (2 to 8 atoms): 11 to 142 s each on 4 vCPUs (AMD EPYC).", "def2-TZVPD single points in PySCF, in four functionals in SMD water, and in ωB97M-V also in C-PCM and a vacuum, 5 runs (2 to 17 atoms): 11 to 247 s each on 4 vCPUs (AMD EPYC, Intel Xeon)."]}